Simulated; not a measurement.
{"formula": "Ra2CdNpO6", "space_group": "Fm-3m", "property": "Mössbauer parameters", "of": {"nucleus": "237Np"}, "method": {"name": "r²SCAN", "program": "dft", "known_error": "In our tests its isomer shifts missed 6 measured ones by 6 mm/s on average, of a range of 92."}, "notes": ["The parameters are for atoms at rest. They are calculated with harder PAW data than usual. Velocities are for the γ ray of 59.54 keV. They are calculated without the U, on the structure and in the magnetic order that r²SCAN+U gave. The coupling is eQVzz, for the ground level's tabulated quadrupole moment Q of +3886 mb (Stone, IAEA, INDC(NDS)-0833, 2021).", "The isomer shift is against NpAl₂, from the density at the nucleus by a straight line that is fitted to the measured shifts of 6 sites. So few sites, of which only one is in a metal, make the known error itself unsure. The one of Np(VI) was missed by 16 mm/s when it was left out of the fit. We haven't compared this nucleus's calculated couplings with measured ones.", "Spin–orbit coupling is left out, which can move the gradients at and beside Np. In our tests it moved some heavy elements' by next to nothing, and Bi's in Bi₂Se₃ by over half.", "The gradients are those of the magnetic state, whose order, uneven filling of the orbitals or slight distortion can give a site a gradient or an asymmetry that the structure's symmetry forbids.", "The line was fitted to shifts from −57 to +35 mm/s, so one outside that range may be further off.", "The remaining notes are on the crystal's structure and ground state.", "Nearly all the compounds of Ra from which the hull is built are copies of like elements' compounds, so a missing competing phase is likelier than usual.", "The ground state's moments on neptunium are the spins alone, without the orbital moments that spin–orbit coupling brings. The real moments on neptunium, and their order, may be quite different, or they may vanish.", "With spin–orbit coupling a gap in r²SCAN+U is usually too narrow, so it needn't be nearer the real one than the gap without.", "r²SCAN+U can choose the wrong magnetic order, or give one to a crystal that really has none."], "caution": "The crystal's structure or ground state is in some doubt; see the notes after the results.", "values": {"sites": {"Np": {"isomer_shift_mm_per_s": -62, "quadrupole_coupling_mm_per_s": null}}}, "structure": {"cell": {"a": 8.697}, "sites": [["Ra", "8c", 0.25, 0.25, 0.25], ["Cd", "4a", 0, 0, 0], ["Np", "4b", 0.5, 0.5, 0.5], ["O", "24e", 0.2626, 0, 0]], "relaxed_in": "r²SCAN+U (U = 1 eV on Np)", "starting_structure": "a guess, made by putting other elements into another crystal's structure, with its cell estimated from like compounds, by learned potentials and a fit to DFT's volumes"}, "ground_state": {"method": "r²SCAN+U", "program": "dft", "energy_above_hull_meV_per_atom": 0, "magnetic_order": "antiferromagnetic"}, "notes_on_the_results": {"notes": ["At Np the calculation gives a quadrupole coupling eQVzz of +0.20 mm/s, from Vzz = +0.103 along ⟨100⟩ (towards a neighbouring O) and η = 0, with Vzz in 10²¹ V/m².", "No quadrupole coupling is given as a value, since the f shell may be partly filled, and this calculation can't be relied on for which of its orbitals are filled.", "No hyperfine field is given, since at Np it usually comes mostly from the 5f electrons' orbital moment, which needs spin–orbit coupling.", "The structure's symmetry would allow no gradient at Np, but the magnetic order, or a distortion too slight to be shown, breaks that symmetry.", "The remaining notes are on the crystal's structure and ground state.", "The electrons with a U may settle in several states, and this is the lowest that a search found in this cell."]}, "run_times": {"this_property": ["r²SCAN single point (20 atoms, 36 k-points, spin-polarised): 44 s on 4 vCPUs (Intel Xeon).", "r²SCAN single point (20 atoms, 108 k-points, spin-polarised): 24 s on 16 vCPUs (Intel Xeon).", "r²SCAN single point with electric field gradients (20 atoms, 108 k-points, spin-polarised, 800 eV cutoff): 56 s on 16 vCPUs (Intel Xeon).", "Together these used 24 vCPU-minutes."]}}